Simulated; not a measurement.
{"material": "bilayer Pd₃Pb₂Te₂", "family": "bilayers of layered halides, oxides and other crystals", "design": {"layer": "Pd3Pb2Te2"}, "joint": "bilayer Pd₃Pb₂Te₂", "method": "Two layers in vacuum, at 0 K, with their atoms and lattice relaxed in r²SCAN+rVV10 (PAW, 500 eV, and 700 eV for the lattice). They are also pressed up to 1.2 Å closer and relaxed again, and the lower minimum is kept. Stiffnesses are those between the layers' centres of mass, with each plane of atoms free to move as a whole, and that for shear is the mean of two directions. The parted layers keep the joint's lattice. Where a crystal has two unlike gaps that alternate, only one is calculated. Band gaps are found on a k-mesh, where any spin–orbit shift is r²SCAN's, and any shift to HSE06 is interpolated from a mesh that may be coarser. Energies and forces have no spin–orbit coupling or dipole correction. No other stacking, magnetic order or charge-density wave is sought.", "check_against_measurements": {"summary": "The gap was compared with those of 43 bulk crystals (Crystallography Open Database), 36 of them with halogens outermost. On the 40 that gave a value it was 0.02 Å too wide on average, and 0.11 Å off in a change between two of them, against 1.0 Å for predicting none. Only three had gaps under 2 Å, which came out about 0.16 Å too narrow, and without them the error is 0.09 Å against 0.46. All but one had at most 8 atoms in a layer's cell, as only half of the list does. The comparison leaves out hydroxides, which are unchecked, and five layers with pnictogens outermost that had been compared earlier, one of which was 1.1 Å wider than its bulk crystal. The stiffnesses were compared with 13 crystals' each, nearly all from a bulk crystal's elastic constants or vibrations, which needn't be a bilayer's. A change in the shear stiffness was off by a factor of 2.3, against 2.7 for predicting none, and one in the normal stiffness by a factor of 2.6, which is no better than predicting none. Without that same pnictogen the factors are 1.5 and 1.9. The work of separation is unchecked.", "properties": {"gap between the layers": {"bar": "met", "least_change_taken_as_resolved": "0.35 Å"}}, "failed": {"normal stiffness": "an error in a change of 0.96 in the logarithm, against a bar of 0.25 and 0.88 for predicting no change"}}, "caution": "Some of these results are doubtful; see the notes after them.", "start": "The layers began as they lie in a library's structure of the crystal, in space group 59, which a learned potential had relaxed. Their gap began at 2.35 Å. Once relaxed, they were pressed 0.6 Å closer and relaxed again, which led to the same energy, within 0.002 J/m².", "spins": "The calculation has no spin polarisation, since parallel spins didn't lower the energy of one layer, as it began, by over 5 meV a cell.", "k_mesh": [9, 7], "values": {"normal_stiffness_GPa_per_nm": 79.7, "breathing_mode_per_cm": 25.9, "breathing_mode_share_of_rigid_motion": 0.95, "shear_stiffness_GPa_per_nm": 30.6, "shear_modes_per_cm": [14.1, 18.0], "gap_between_outermost_nuclei_angstrom": 2.279, "nearest_atoms": "Pd–Pb", "nearest_distance_angstrom": 3.48, "work_of_separation_J_per_m2": 0.568, "rigid_pull_angstrom_and_J_per_m2": [[-0.3585, 0.101], [-0.1785, 0.02], [0.0015, 0.0], [0.1815, 0.0138], [0.3615, 0.0459], [0.5415, 0.0876], [0.7215, 0.1339], [0.9015, 0.1815], [1.0815, 0.228]], "one_layer_as_it_lies_in_the_joint": {"method": "r²SCAN+rVV10 without spin–orbit coupling", "band_gap_eV": 0}, "bilayer": {"method": "r²SCAN+rVV10 without spin–orbit coupling", "band_gap_eV": 0}}, "structure_before_relaxing": {"lattice_angstrom": [[5.9716, 0.0, 0.0], [0.0, 8.7136, 0.0], [0.0, 0.0, 25.92]], "symbols": ["Te", "Pd", "Pd", "Pd", "Pb", "Pb", "Te", "Pd", "Pb", "Pb", "Pd", "Te", "Pd", "Te", "Te", "Pd", "Pd", "Pd", "Pb", "Pb", "Te", "Pd", "Pb", "Pb", "Pd", "Te", "Pd", "Te"], "positions_angstrom": [[0.0, 6.208, 11.785], [1.493, 6.535, 9.66], [0.0, 0.0, 10.96], [4.479, 6.535, 9.66], [0.0, 4.357, 8.375], [2.986, 4.357, 11.289], [2.986, 6.863, 7.535], [2.986, 4.357, 8.36], [0.0, 0.0, 8.031], [2.986, 0.0, 10.945], [1.493, 2.178, 9.66], [0.0, 2.506, 11.785], [4.479, 2.178, 9.66], [2.986, 1.851, 7.535], [0.0, 6.208, 18.385], [1.493, 6.535, 16.26], [0.0, 0.0, 17.56], [4.479, 6.535, 16.26], [0.0, 4.357, 14.975], [2.986, 4.357, 17.889], [2.986, 6.863, 14.135], [2.986, 4.357, 14.96], [0.0, 0.0, 14.631], [2.986, 0.0, 17.545], [1.493, 2.178, 16.26], [0.0, 2.506, 18.385], [4.479, 2.178, 16.26], [2.986, 1.851, 14.135]], "layer": [0, 0, 0, 0, 0, 0, 0, 0, 0, 0, 0, 0, 0, 0, 1, 1, 1, 1, 1, 1, 1, 1, 1, 1, 1, 1, 1, 1]}, "structure": {"lattice_angstrom": [[5.885, 0.0, 0.0], [0.0, 8.6343, 0.0], [0.0, 0.0, 25.92]], "symbols": ["Te", "Pd", "Pd", "Pd", "Pb", "Pb", "Te", "Pd", "Pb", "Pb", "Pd", "Te", "Pd", "Te", "Te", "Pd", "Pd", "Pd", "Pb", "Pb", "Te", "Pd", "Pb", "Pb", "Pd", "Te", "Pd", "Te"], "positions_angstrom": [[0.0, 6.12, 11.82], [1.488, 6.495, 9.713], [0.0, 0.0, 11.046], [4.397, 6.495, 9.713], [0.0, 4.317, 8.497], [2.943, 4.317, 11.388], [2.943, 6.765, 7.53], [2.943, 4.317, 8.489], [0.0, 0.0, 8.16], [2.943, 0.0, 11.004], [1.488, 2.139, 9.713], [0.0, 2.514, 11.82], [4.397, 2.139, 9.713], [2.943, 1.869, 7.53], [0.0, 6.186, 18.388], [1.455, 6.456, 16.206], [0.0, 0.0, 17.43], [4.43, 6.456, 16.206], [0.0, 4.317, 14.914], [2.943, 4.317, 17.759], [2.943, 6.831, 14.099], [2.943, 4.317, 14.872], [0.0, 0.0, 14.53], [2.943, 0.0, 17.422], [1.455, 2.178, 16.206], [0.0, 2.448, 18.388], [4.43, 2.178, 16.206], [2.943, 1.803, 14.099]], "layer": [0, 0, 0, 0, 0, 0, 0, 0, 0, 0, 0, 0, 0, 0, 1, 1, 1, 1, 1, 1, 1, 1, 1, 1, 1, 1, 1, 1]}, "notes_on_the_results": {"warnings": ["The lack of a band gap may be false. Many crystals with a partly filled d shell owe theirs to opposed spins, ordered orbitals or a distortion, and none of those was sought."]}, "run_times": ["r²SCAN+rVV10 single points, 2 runs (14 atoms): 11 to 36 s each on 16 vCPUs (AMD EPYC).", "r²SCAN+rVV10 relaxation of the lattice in the DFT code, 2 runs (28 atoms): 365 to 1,146 s each on 16 vCPUs (AMD EPYC, Intel Xeon).", "r²SCAN+rVV10 relaxation, 3 runs (14 to 28 atoms): 61 to 188 s each on 16 vCPUs (AMD EPYC, Intel Xeon).", "r²SCAN+rVV10 single points, 19 runs (28 atoms): 77 to 1,052 s each on 16 vCPUs (AMD EPYC).", "r²SCAN+rVV10 band edges, 2 runs (14 to 28 atoms): 22 to 58 s each on 16 vCPUs (AMD EPYC)."]}